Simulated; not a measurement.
{"series": "Core levels after adsorption of SiMe2(NMe2)2 on bare oxides", "what_changes": "the oxide", "about": "These values are gathered from the members' own records, and the series may have further members that aren't given here. A pair of members is compared in the methods that have both. The methods disagree on it if two put it in opposite orders, each by more than any stated margin, and it's otherwise too close to tell if one is within that margin. Signs are counted likewise. A percentage is null where the mean size is within the margin. Agreement between methods doesn't show that they're right.", "quantities": [{"quantity": "Si 2p3/2 binding energy from the clean face's vacuum level, in eV", "methods_and_checks": ["Plane-wave PAW DFT in VASP 6.6.1, as the difference of total energies with and without a core hole, corrected on a surface for the hole's periodic images. Each functional takes the same structure, which r²SCAN+rVV10 in our DFT code relaxed, mostly from a learned potential's proposal. Each element's binding energies are tied to one measured line, so the functionals' agreement on their size shows little, and it's their changes between members that test them. The runs have a frozen core, and on our test molecules r²SCAN's 2p shifts of Al, Si, P and S were on average 6 to 7% larger than all-electron PySCF's, by up to 0.6 eV, and some metals' were off by as large a share or more. A small shift whose initial- and final-state parts nearly cancel can be off by a larger one. A member with unlike atoms of an element gives the sort that its note names. Unless the quantity names an element, that atom can be of another element from one member to the next, as the one that binds comes first. Outside metals each face has its own zero, its vacuum level, so a change of binding energy between faces includes that of their potentials, and spectra wouldn't show it as it stands. Members can differ in their site and coverage, and their own records have the known errors."], "members": [{"member": "bare MgO(100)", "note": "2p3/2 of Si in SiMe2(NMe2)2, bonded to 2 N and 2 C; its sort is unchecked against measurements", "r²SCAN": 106.26, "HSE06": 106.28, "PBEsol": 106.18}, {"member": "bare α-Al₂O₃(0001)", "note": "2p3/2 of Si in SiMe2(NMe2)2, bonded to 2 C and 2 N; its sort is unchecked against measurements", "r²SCAN": 107.46, "HSE06": 107.54, "PBEsol": 107.41}, {"member": "bare anatase TiO₂(101)", "note": "2p3/2 of Si in SiMe2(NMe2)2, bonded to 2 N and 2 C; its sort is unchecked against measurements", "r²SCAN": 106.97, "HSE06": 107.06, "PBEsol": 106.89}, {"member": "bare Cu₂O(111)", "note": "2p3/2 of Si in SiMe2(NMe2)2, bonded to 2 N and 2 C; its sort is unchecked against measurements", "r²SCAN": 106.65, "HSE06": 106.7, "PBEsol": 106.56}, {"member": "bare β-Ga₂O₃(010)", "note": "2p3/2 of Si in SiMe2(NMe2)2, bonded to 2 N and 2 C; its sort is unchecked against measurements", "r²SCAN": 108.06, "HSE06": 108.13, "PBEsol": 107.97}, {"member": "bare monoclinic ZrO₂(-111)", "note": "2p3/2 of Si in SiMe2(NMe2)2, bonded to 2 N and 2 C; its sort is unchecked against measurements", "r²SCAN": 106.76, "HSE06": 106.82, "PBEsol": 106.7}, {"member": "bare bixbyite In₂O₃(111)", "note": "2p3/2 of Si in SiMe2(NMe2)2, bonded to 2 N and 2 C; its sort is unchecked against measurements", "r²SCAN": 107.08, "HSE06": 107.12, "PBEsol": 106.98}, {"member": "bare hexagonal La₂O₃(0001)", "note": "2p3/2 of Si in SiMe2(NMe2)2, bonded to 2 C and 2 N, and to O of the surface; its own record has a doubt; its sort is unchecked against measurements. Its energy was slow to settle, as La₂O₃'s is without a hole too.", "r²SCAN": 105.02, "HSE06": 105.08, "PBEsol": 104.95}, {"member": "bare monoclinic HfO₂(-111)", "note": "2p3/2 of Si in SiMe2(NMe2)2, bonded to 2 N and 2 C; its sort is unchecked against measurements", "r²SCAN": 106.77, "HSE06": 106.82, "PBEsol": 106.71}], "agreement": {"margin": 0.1, "all methods": {"on_each_member's_sign": {"agree": 9, "disagree": 0}, "on_each_pair's_order": {"agree": 34, "disagree": 0, "too_close_to_tell": 2}}, "HSE06 against r²SCAN": {"on_each_member's_sign": {"agree": 9, "disagree": 0}, "on_each_pair's_order": {"agree": 34, "disagree": 0, "too_close_to_tell": 2}, "mean_difference": 0.0578, "mean_absolute_difference_as_percent_of_the_mean_size": 0.1, "mean_absolute_difference_in_changes_between_members_as_percent_of_their_mean_size": 2.7}, "PBEsol against r²SCAN": {"on_each_member's_sign": {"agree": 9, "disagree": 0}, "on_each_pair's_order": {"agree": 34, "disagree": 0, "too_close_to_tell": 2}, "mean_difference": -0.0756, "mean_absolute_difference_as_percent_of_the_mean_size": 0.1, "mean_absolute_difference_in_changes_between_members_as_percent_of_their_mean_size": 2.1}}}, {"quantity": "shift from free SiMe2(NMe2)2's Si bonded to 2 N and 2 C, in eV", "methods_and_checks": ["Plane-wave PAW DFT in VASP 6.6.1, as the difference of total energies with and without a core hole, corrected on a surface for the hole's periodic images. Each functional takes the same structure, which r²SCAN+rVV10 in our DFT code relaxed, mostly from a learned potential's proposal. Each element's binding energies are tied to one measured line, so the functionals' agreement on their size shows little, and it's their changes between members that test them. The runs have a frozen core, and on our test molecules r²SCAN's 2p shifts of Al, Si, P and S were on average 6 to 7% larger than all-electron PySCF's, by up to 0.6 eV, and some metals' were off by as large a share or more. A small shift whose initial- and final-state parts nearly cancel can be off by a larger one. A member with unlike atoms of an element gives the sort that its note names. Unless the quantity names an element, that atom can be of another element from one member to the next, as the one that binds comes first. Outside metals each face has its own zero, its vacuum level, so a change of binding energy between faces includes that of their potentials, and spectra wouldn't show it as it stands. Members can differ in their site and coverage, and their own records have the known errors."], "members": [{"member": "bare MgO(100)", "note": "2p3/2 of Si in SiMe2(NMe2)2, bonded to 2 N and 2 C; counted from free SiMe2(NMe2)2's Si bonded to 2 N and 2 C; its sort is unchecked against measurements", "r²SCAN": 0.32, "HSE06": 0.3, "PBEsol": 0.27}, {"member": "bare α-Al₂O₃(0001)", "note": "2p3/2 of Si in SiMe2(NMe2)2, bonded to 2 C and 2 N; counted from free SiMe2(NMe2)2's Si bonded to 2 N and 2 C; its sort is unchecked against measurements", "r²SCAN": 1.52, "HSE06": 1.57, "PBEsol": 1.5}, {"member": "bare anatase TiO₂(101)", "note": "2p3/2 of Si in SiMe2(NMe2)2, bonded to 2 N and 2 C; counted from free SiMe2(NMe2)2's Si bonded to 2 N and 2 C; its sort is unchecked against measurements", "r²SCAN": 1.03, "HSE06": 1.09, "PBEsol": 0.98}, {"member": "bare Cu₂O(111)", "note": "2p3/2 of Si in SiMe2(NMe2)2, bonded to 2 N and 2 C; counted from free SiMe2(NMe2)2's Si bonded to 2 N and 2 C; its sort is unchecked against measurements", "r²SCAN": 0.71, "HSE06": 0.72, "PBEsol": 0.66}, {"member": "bare β-Ga₂O₃(010)", "note": "2p3/2 of Si in SiMe2(NMe2)2, bonded to 2 N and 2 C; counted from free SiMe2(NMe2)2's Si bonded to 2 N and 2 C; its sort is unchecked against measurements", "r²SCAN": 2.12, "HSE06": 2.16, "PBEsol": 2.07}, {"member": "bare monoclinic ZrO₂(-111)", "note": "2p3/2 of Si in SiMe2(NMe2)2, bonded to 2 N and 2 C; counted from free SiMe2(NMe2)2's Si bonded to 2 N and 2 C; its sort is unchecked against measurements", "r²SCAN": 0.82, "HSE06": 0.85, "PBEsol": 0.8}, {"member": "bare bixbyite In₂O₃(111)", "note": "2p3/2 of Si in SiMe2(NMe2)2, bonded to 2 N and 2 C; counted from free SiMe2(NMe2)2's Si bonded to 2 N and 2 C; its sort is unchecked against measurements", "r²SCAN": 1.14, "HSE06": 1.15, "PBEsol": 1.08}, {"member": "bare hexagonal La₂O₃(0001)", "note": "2p3/2 of Si in SiMe2(NMe2)2, bonded to 2 C and 2 N, and to O of the surface; counted from free SiMe2(NMe2)2's Si bonded to 2 N and 2 C; its own record has a doubt; its sort is unchecked against measurements. Its energy was slow to settle, as La₂O₃'s is without a hole too.", "r²SCAN": -0.92, "HSE06": -0.89, "PBEsol": -0.95}, {"member": "bare monoclinic HfO₂(-111)", "note": "2p3/2 of Si in SiMe2(NMe2)2, bonded to 2 N and 2 C; counted from free SiMe2(NMe2)2's Si bonded to 2 N and 2 C; its sort is unchecked against measurements", "r²SCAN": 0.83, "HSE06": 0.85, "PBEsol": 0.8}], "agreement": {"margin": 0.1, "all methods": {"on_each_member's_sign": {"agree": 9, "disagree": 0}, "on_each_pair's_order": {"agree": 34, "disagree": 0, "too_close_to_tell": 2}}, "HSE06 against r²SCAN": {"on_each_member's_sign": {"agree": 9, "disagree": 0}, "on_each_pair's_order": {"agree": 34, "disagree": 0, "too_close_to_tell": 2}, "mean_difference": 0.0256, "mean_absolute_difference_as_percent_of_the_mean_size": 2.9, "mean_absolute_difference_in_changes_between_members_as_percent_of_their_mean_size": 3.0}, "PBEsol against r²SCAN": {"on_each_member's_sign": {"agree": 9, "disagree": 0}, "on_each_pair's_order": {"agree": 34, "disagree": 0, "too_close_to_tell": 2}, "mean_difference": -0.04, "mean_absolute_difference_as_percent_of_the_mean_size": 3.8, "mean_absolute_difference_in_changes_between_members_as_percent_of_their_mean_size": 1.8}}}, {"quantity": "N 1s binding energy from the clean face's vacuum level, in eV", "methods_and_checks": ["Plane-wave PAW DFT in VASP 6.6.1, as the difference of total energies with and without a core hole, corrected on a surface for the hole's periodic images. Each functional takes the same structure, which r²SCAN+rVV10 in our DFT code relaxed, mostly from a learned potential's proposal. Each element's binding energies are tied to one measured line, so the functionals' agreement on their size shows little, and it's their changes between members that test them. The runs have a frozen core, and on our test molecules r²SCAN's 2p shifts of Al, Si, P and S were on average 6 to 7% larger than all-electron PySCF's, by up to 0.6 eV, and some metals' were off by as large a share or more. A small shift whose initial- and final-state parts nearly cancel can be off by a larger one. A member with unlike atoms of an element gives the sort that its note names. Unless the quantity names an element, that atom can be of another element from one member to the next, as the one that binds comes first. Outside metals each face has its own zero, its vacuum level, so a change of binding energy between faces includes that of their potentials, and spectra wouldn't show it as it stands. Members can differ in their site and coverage, and their own records have the known errors."], "members": [{"member": "bare MgO(100)", "note": "1s of N in SiMe2(NMe2)2, bonded to 2 C and Si, and to Mg of the surface; its sort is unchecked against measurements", "r²SCAN": 403.98, "HSE06": 404.03, "PBEsol": 404.07}, {"member": "bare α-Al₂O₃(0001)", "note": "1s of N in SiMe2(NMe2)2, bonded to 2 C and Si, and to Al of the surface; its sort is unchecked against measurements", "r²SCAN": 405.28, "HSE06": 405.36, "PBEsol": 405.4}, {"member": "bare anatase TiO₂(101)", "note": "1s of N in SiMe2(NMe2)2, bonded to 2 C and Si, and to Ti of the surface; its sort is unchecked against measurements", "r²SCAN": 404.62, "HSE06": 404.72, "PBEsol": 404.71}, {"member": "bare Cu₂O(111)", "note": "1s of N in SiMe2(NMe2)2, bonded to 2 C and Si, and to Cu of the surface; its sort is unchecked against measurements", "r²SCAN": 404.93, "HSE06": 404.98, "PBEsol": 405.05}, {"member": "bare β-Ga₂O₃(010)", "note": "1s of N in SiMe2(NMe2)2, bonded to 2 C and Si, and to Ga of the surface; its sort is unchecked against measurements", "r²SCAN": 406.04, "HSE06": 406.13, "PBEsol": 406.13}, {"member": "bare monoclinic ZrO₂(-111)", "note": "1s of N in SiMe2(NMe2)2, bonded to 2 C and Si, and to Zr of the surface; its sort is unchecked against measurements", "r²SCAN": 404.47, "HSE06": 404.56, "PBEsol": 404.6}, {"member": "bare bixbyite In₂O₃(111)", "note": "1s of N in SiMe2(NMe2)2, bonded to 2 C and Si, and to In of the surface; its sort is unchecked against measurements", "r²SCAN": 404.87, "HSE06": 404.93, "PBEsol": 404.95}, {"member": "bare hexagonal La₂O₃(0001)", "note": "1s of N in SiMe2(NMe2)2, bonded to 2 C and Si, and to La of the surface; its own record has a doubt; its sort is unchecked against measurements. Its energy was slow to settle, as La₂O₃'s is without a hole too.", "r²SCAN": 402.03, "HSE06": 402.09, "PBEsol": 402.21}, {"member": "bare monoclinic HfO₂(-111)", "note": "1s of N in SiMe2(NMe2)2, bonded to 2 C and Si, and to Hf of the surface; its sort is unchecked against measurements", "r²SCAN": 404.53, "HSE06": 404.6, "PBEsol": 404.64}], "agreement": {"margin": 0.1, "all methods": {"on_each_member's_sign": {"agree": 9, "disagree": 0}, "on_each_pair's_order": {"agree": 33, "disagree": 0, "too_close_to_tell": 3}}, "HSE06 against r²SCAN": {"on_each_member's_sign": {"agree": 9, "disagree": 0}, "on_each_pair's_order": {"agree": 33, "disagree": 0, "too_close_to_tell": 3}, "mean_difference": 0.0722, "mean_absolute_difference_as_percent_of_the_mean_size": 0.0, "mean_absolute_difference_in_changes_between_members_as_percent_of_their_mean_size": 1.9}, "PBEsol against r²SCAN": {"on_each_member's_sign": {"agree": 9, "disagree": 0}, "on_each_pair's_order": {"agree": 33, "disagree": 0, "too_close_to_tell": 3}, "mean_difference": 0.112, "mean_absolute_difference_as_percent_of_the_mean_size": 0.0, "mean_absolute_difference_in_changes_between_members_as_percent_of_their_mean_size": 2.9}}}, {"quantity": "shift from free SiMe2(NMe2)2's N bonded to 2 C and Si, in eV", "methods_and_checks": ["Plane-wave PAW DFT in VASP 6.6.1, as the difference of total energies with and without a core hole, corrected on a surface for the hole's periodic images. Each functional takes the same structure, which r²SCAN+rVV10 in our DFT code relaxed, mostly from a learned potential's proposal. Each element's binding energies are tied to one measured line, so the functionals' agreement on their size shows little, and it's their changes between members that test them. The runs have a frozen core, and on our test molecules r²SCAN's 2p shifts of Al, Si, P and S were on average 6 to 7% larger than all-electron PySCF's, by up to 0.6 eV, and some metals' were off by as large a share or more. A small shift whose initial- and final-state parts nearly cancel can be off by a larger one. A member with unlike atoms of an element gives the sort that its note names. Unless the quantity names an element, that atom can be of another element from one member to the next, as the one that binds comes first. Outside metals each face has its own zero, its vacuum level, so a change of binding energy between faces includes that of their potentials, and spectra wouldn't show it as it stands. Members can differ in their site and coverage, and their own records have the known errors."], "members": [{"member": "bare MgO(100)", "note": "1s of N in SiMe2(NMe2)2, bonded to 2 C and Si, and to Mg of the surface; counted from free SiMe2(NMe2)2's N bonded to 2 C and Si; its sort is unchecked against measurements", "r²SCAN": 0.33, "HSE06": 0.35, "PBEsol": 0.26}, {"member": "bare α-Al₂O₃(0001)", "note": "1s of N in SiMe2(NMe2)2, bonded to 2 C and Si, and to Al of the surface; counted from free SiMe2(NMe2)2's N bonded to 2 C and Si; its sort is unchecked against measurements", "r²SCAN": 1.63, "HSE06": 1.68, "PBEsol": 1.59}, {"member": "bare anatase TiO₂(101)", "note": "1s of N in SiMe2(NMe2)2, bonded to 2 C and Si, and to Ti of the surface; counted from free SiMe2(NMe2)2's N bonded to 2 C and Si; its sort is unchecked against measurements", "r²SCAN": 0.96, "HSE06": 1.04, "PBEsol": 0.9}, {"member": "bare Cu₂O(111)", "note": "1s of N in SiMe2(NMe2)2, bonded to 2 C and Si, and to Cu of the surface; counted from free SiMe2(NMe2)2's N bonded to 2 C and Si; its sort is unchecked against measurements", "r²SCAN": 1.28, "HSE06": 1.3, "PBEsol": 1.24}, {"member": "bare β-Ga₂O₃(010)", "note": "1s of N in SiMe2(NMe2)2, bonded to 2 C and Si, and to Ga of the surface; counted from free SiMe2(NMe2)2's N bonded to 2 C and Si; its sort is unchecked against measurements", "r²SCAN": 2.38, "HSE06": 2.45, "PBEsol": 2.32}, {"member": "bare monoclinic ZrO₂(-111)", "note": "1s of N in SiMe2(NMe2)2, bonded to 2 C and Si, and to Zr of the surface; counted from free SiMe2(NMe2)2's N bonded to 2 C and Si; its sort is unchecked against measurements", "r²SCAN": 0.82, "HSE06": 0.88, "PBEsol": 0.79}, {"member": "bare bixbyite In₂O₃(111)", "note": "1s of N in SiMe2(NMe2)2, bonded to 2 C and Si, and to In of the surface; counted from free SiMe2(NMe2)2's N bonded to 2 C and Si; its sort is unchecked against measurements", "r²SCAN": 1.22, "HSE06": 1.25, "PBEsol": 1.14}, {"member": "bare hexagonal La₂O₃(0001)", "note": "1s of N in SiMe2(NMe2)2, bonded to 2 C and Si, and to La of the surface; counted from free SiMe2(NMe2)2's N bonded to 2 C and Si; its own record has a doubt; its sort is unchecked against measurements. Its energy was slow to settle, as La₂O₃'s is without a hole too.", "r²SCAN": -1.62, "HSE06": -1.59, "PBEsol": -1.6}, {"member": "bare monoclinic HfO₂(-111)", "note": "1s of N in SiMe2(NMe2)2, bonded to 2 C and Si, and to Hf of the surface; counted from free SiMe2(NMe2)2's N bonded to 2 C and Si; its sort is unchecked against measurements", "r²SCAN": 0.88, "HSE06": 0.92, "PBEsol": 0.83}], "agreement": {"margin": 0.1, "all methods": {"on_each_member's_sign": {"agree": 9, "disagree": 0}, "on_each_pair's_order": {"agree": 33, "disagree": 0, "too_close_to_tell": 3}}, "HSE06 against r²SCAN": {"on_each_member's_sign": {"agree": 9, "disagree": 0}, "on_each_pair's_order": {"agree": 33, "disagree": 0, "too_close_to_tell": 3}, "mean_difference": 0.0444, "mean_absolute_difference_as_percent_of_the_mean_size": 3.6, "mean_absolute_difference_in_changes_between_members_as_percent_of_their_mean_size": 2.2}, "PBEsol against r²SCAN": {"on_each_member's_sign": {"agree": 9, "disagree": 0}, "on_each_pair's_order": {"agree": 33, "disagree": 0, "too_close_to_tell": 3}, "mean_difference": -0.0456, "mean_absolute_difference_as_percent_of_the_mean_size": 4.0, "mean_absolute_difference_in_changes_between_members_as_percent_of_their_mean_size": 2.7}}}, {"quantity": "C 1s binding energy from the clean face's vacuum level, in eV", "methods_and_checks": ["Plane-wave PAW DFT in VASP 6.6.1, as the difference of total energies with and without a core hole, corrected on a surface for the hole's periodic images. Each functional takes the same structure, which r²SCAN+rVV10 in our DFT code relaxed, mostly from a learned potential's proposal. Each element's binding energies are tied to one measured line, so the functionals' agreement on their size shows little, and it's their changes between members that test them. The runs have a frozen core, and on our test molecules r²SCAN's 2p shifts of Al, Si, P and S were on average 6 to 7% larger than all-electron PySCF's, by up to 0.6 eV, and some metals' were off by as large a share or more. A small shift whose initial- and final-state parts nearly cancel can be off by a larger one. A member with unlike atoms of an element gives the sort that its note names. Unless the quantity names an element, that atom can be of another element from one member to the next, as the one that binds comes first. Outside metals each face has its own zero, its vacuum level, so a change of binding energy between faces includes that of their potentials, and spectra wouldn't show it as it stands. Members can differ in their site and coverage, and their own records have the known errors."], "members": [{"member": "bare MgO(100)", "note": "1s of C in SiMe2(NMe2)2, bonded to 3 H and N; its sort is unchecked against measurements", "r²SCAN": 290.67, "HSE06": 290.69, "PBEsol": 290.59}, {"member": "bare α-Al₂O₃(0001)", "note": "1s of C in SiMe2(NMe2)2, bonded to 3 H and Si; the mean of 1 at 289.60 and 1 at 290.37 in r²SCAN; its sort is unchecked against measurements", "r²SCAN": 289.98, "HSE06": 290.02, "PBEsol": 290.03}, {"member": "bare anatase TiO₂(101)", "note": "1s of C in SiMe2(NMe2)2, bonded to 3 H and N; its sort is unchecked against measurements", "r²SCAN": 290.84, "HSE06": 290.89, "PBEsol": 290.77}, {"member": "bare Cu₂O(111)", "note": "1s of C in SiMe2(NMe2)2, bonded to 3 H and N; its sort is unchecked against measurements", "r²SCAN": 290.88, "HSE06": 290.96, "PBEsol": 290.78}, {"member": "bare β-Ga₂O₃(010)", "note": "1s of C in SiMe2(NMe2)2, bonded to 3 H and N; its sort is unchecked against measurements", "r²SCAN": 292.04, "HSE06": 292.1, "PBEsol": 291.96}, {"member": "bare monoclinic ZrO₂(-111)", "note": "1s of C in SiMe2(NMe2)2, bonded to 3 H and N; its sort is unchecked against measurements", "r²SCAN": 290.99, "HSE06": 291.03, "PBEsol": 290.95}, {"member": "bare bixbyite In₂O₃(111)", "note": "1s of C in SiMe2(NMe2)2, bonded to 3 H and N; its sort is unchecked against measurements", "r²SCAN": 291.54, "HSE06": 291.58, "PBEsol": 291.43}, {"member": "bare hexagonal La₂O₃(0001)", "note": "1s of C in SiMe2(NMe2)2, bonded to 3 H and N; its own record has a doubt; its sort is unchecked against measurements. Its energy was slow to settle, as La₂O₃'s is without a hole too.", "r²SCAN": 289.74, "HSE06": 289.77, "PBEsol": 289.72}, {"member": "bare monoclinic HfO₂(-111)", "note": "1s of C in SiMe2(NMe2)2, bonded to 3 H and N; its sort is unchecked against measurements", "r²SCAN": 291.06, "HSE06": 291.09, "PBEsol": 291.01}]}, {"quantity": "shift from free SiMe2(NMe2)2's C bonded to 3 H and N, in eV", "methods_and_checks": ["Plane-wave PAW DFT in VASP 6.6.1, as the difference of total energies with and without a core hole, corrected on a surface for the hole's periodic images. Each functional takes the same structure, which r²SCAN+rVV10 in our DFT code relaxed, mostly from a learned potential's proposal. Each element's binding energies are tied to one measured line, so the functionals' agreement on their size shows little, and it's their changes between members that test them. The runs have a frozen core, and on our test molecules r²SCAN's 2p shifts of Al, Si, P and S were on average 6 to 7% larger than all-electron PySCF's, by up to 0.6 eV, and some metals' were off by as large a share or more. A small shift whose initial- and final-state parts nearly cancel can be off by a larger one. A member with unlike atoms of an element gives the sort that its note names. Unless the quantity names an element, that atom can be of another element from one member to the next, as the one that binds comes first. Outside metals each face has its own zero, its vacuum level, so a change of binding energy between faces includes that of their potentials, and spectra wouldn't show it as it stands. Members can differ in their site and coverage, and their own records have the known errors."], "members": [{"member": "bare MgO(100)", "note": "1s of C in SiMe2(NMe2)2, bonded to 3 H and N; counted from free SiMe2(NMe2)2's C bonded to 3 H and N; its sort is unchecked against measurements", "r²SCAN": -0.36, "HSE06": -0.35, "PBEsol": -0.42}, {"member": "bare α-Al₂O₃(0001)", "note": "1s of C in SiMe2(NMe2)2, bonded to 3 H and N; counted from free SiMe2(NMe2)2's C bonded to 3 H and N; its sort is unchecked against measurements", "r²SCAN": 0.36, "HSE06": 0.39, "PBEsol": 0.33}, {"member": "bare anatase TiO₂(101)", "note": "1s of C in SiMe2(NMe2)2, bonded to 3 H and N; counted from free SiMe2(NMe2)2's C bonded to 3 H and N; its sort is unchecked against measurements", "r²SCAN": -0.2, "HSE06": -0.16, "PBEsol": -0.25}, {"member": "bare Cu₂O(111)", "note": "1s of C in SiMe2(NMe2)2, bonded to 3 H and N; counted from free SiMe2(NMe2)2's C bonded to 3 H and N; its sort is unchecked against measurements", "r²SCAN": -0.16, "HSE06": -0.09, "PBEsol": -0.24}, {"member": "bare β-Ga₂O₃(010)", "note": "1s of C in SiMe2(NMe2)2, bonded to 3 H and N; counted from free SiMe2(NMe2)2's C bonded to 3 H and N; its sort is unchecked against measurements", "r²SCAN": 1.01, "HSE06": 1.05, "PBEsol": 0.94}, {"member": "bare monoclinic ZrO₂(-111)", "note": "1s of C in SiMe2(NMe2)2, bonded to 3 H and N; counted from free SiMe2(NMe2)2's C bonded to 3 H and N; its sort is unchecked against measurements", "r²SCAN": -0.05, "HSE06": -0.02, "PBEsol": -0.07}, {"member": "bare bixbyite In₂O₃(111)", "note": "1s of C in SiMe2(NMe2)2, bonded to 3 H and N; counted from free SiMe2(NMe2)2's C bonded to 3 H and N; its sort is unchecked against measurements", "r²SCAN": 0.5, "HSE06": 0.53, "PBEsol": 0.41}, {"member": "bare hexagonal La₂O₃(0001)", "note": "1s of C in SiMe2(NMe2)2, bonded to 3 H and N; counted from free SiMe2(NMe2)2's C bonded to 3 H and N; its own record has a doubt; its sort is unchecked against measurements. Its energy was slow to settle, as La₂O₃'s is without a hole too.", "r²SCAN": -1.3, "HSE06": -1.28, "PBEsol": -1.3}, {"member": "bare monoclinic HfO₂(-111)", "note": "1s of C in SiMe2(NMe2)2, bonded to 3 H and N; counted from free SiMe2(NMe2)2's C bonded to 3 H and N; its sort is unchecked against measurements", "r²SCAN": 0.02, "HSE06": 0.04, "PBEsol": 0.0}], "agreement": {"margin": 0.1, "all methods": {"on_each_member's_sign": {"agree": 6, "disagree": 0, "too_close_to_tell": 3}, "on_each_pair's_order": {"agree": 32, "disagree": 0, "too_close_to_tell": 4}}, "HSE06 against r²SCAN": {"on_each_member's_sign": {"agree": 6, "disagree": 0, "too_close_to_tell": 3}, "on_each_pair's_order": {"agree": 33, "disagree": 0, "too_close_to_tell": 3}, "mean_difference": 0.0322, "mean_absolute_difference_as_percent_of_the_mean_size": 7.3, "mean_absolute_difference_in_changes_between_members_as_percent_of_their_mean_size": 2.6}, "PBEsol against r²SCAN": {"on_each_member's_sign": {"agree": 7, "disagree": 0, "too_close_to_tell": 2}, "on_each_pair's_order": {"agree": 33, "disagree": 0, "too_close_to_tell": 3}, "mean_difference": -0.0467, "mean_absolute_difference_as_percent_of_the_mean_size": 10.6, "mean_absolute_difference_in_changes_between_members_as_percent_of_their_mean_size": 5.1}}}, {"quantity": "shift from free SiMe2(NMe2)2's C bonded to 3 H and Si, in eV", "methods_and_checks": ["Plane-wave PAW DFT in VASP 6.6.1, as the difference of total energies with and without a core hole, corrected on a surface for the hole's periodic images. Each functional takes the same structure, which r²SCAN+rVV10 in our DFT code relaxed, mostly from a learned potential's proposal. Each element's binding energies are tied to one measured line, so the functionals' agreement on their size shows little, and it's their changes between members that test them. The runs have a frozen core, and on our test molecules r²SCAN's 2p shifts of Al, Si, P and S were on average 6 to 7% larger than all-electron PySCF's, by up to 0.6 eV, and some metals' were off by as large a share or more. A small shift whose initial- and final-state parts nearly cancel can be off by a larger one. A member with unlike atoms of an element gives the sort that its note names. Unless the quantity names an element, that atom can be of another element from one member to the next, as the one that binds comes first. Outside metals each face has its own zero, its vacuum level, so a change of binding energy between faces includes that of their potentials, and spectra wouldn't show it as it stands. Members can differ in their site and coverage, and their own records have the known errors."], "members": [{"member": "bare MgO(100)", "note": "1s of C in SiMe2(NMe2)2, bonded to 3 H and Si; counted from free SiMe2(NMe2)2's C bonded to 3 H and Si; its sort is unchecked against measurements", "r²SCAN": -0.09, "HSE06": -0.09, "PBEsol": -0.15}, {"member": "bare α-Al₂O₃(0001)", "note": "1s of C in SiMe2(NMe2)2, bonded to 3 H and Si; the mean of 1 at 0.02 and 1 at 0.79 in r²SCAN; counted from free SiMe2(NMe2)2's C bonded to 3 H and Si; its sort is unchecked against measurements", "r²SCAN": 0.4, "HSE06": 0.42, "PBEsol": 0.39}, {"member": "bare anatase TiO₂(101)", "note": "1s of C in SiMe2(NMe2)2, bonded to 3 H and Si; counted from free SiMe2(NMe2)2's C bonded to 3 H and Si; its sort is unchecked against measurements", "r²SCAN": 0.23, "HSE06": 0.27, "PBEsol": 0.18}, {"member": "bare Cu₂O(111)", "note": "1s of C in SiMe2(NMe2)2, bonded to 3 H and Si; counted from free SiMe2(NMe2)2's C bonded to 3 H and Si; its sort is unchecked against measurements", "r²SCAN": 0.13, "HSE06": 0.16, "PBEsol": 0.09}, {"member": "bare β-Ga₂O₃(010)", "note": "1s of C in SiMe2(NMe2)2, bonded to 3 H and Si; the mean of 1 at 0.90 and 1 at 1.51 in r²SCAN; counted from free SiMe2(NMe2)2's C bonded to 3 H and Si; its sort is unchecked against measurements", "r²SCAN": 1.2, "HSE06": 1.23, "PBEsol": 1.17}, {"member": "bare monoclinic ZrO₂(-111)", "note": "1s of C in SiMe2(NMe2)2, bonded to 3 H and Si; counted from free SiMe2(NMe2)2's C bonded to 3 H and Si; its sort is unchecked against measurements", "r²SCAN": 0.01, "HSE06": 0.03, "PBEsol": -0.03}, {"member": "bare bixbyite In₂O₃(111)", "note": "1s of C in SiMe2(NMe2)2, bonded to 3 H and Si; the mean of 1 at 0.06 and 1 at 0.60 in r²SCAN; counted from free SiMe2(NMe2)2's C bonded to 3 H and Si; its sort is unchecked against measurements", "r²SCAN": 0.33, "HSE06": 0.33, "PBEsol": 0.29}, {"member": "bare hexagonal La₂O₃(0001)", "note": "1s of C in SiMe2(NMe2)2, bonded to 3 H and Si; counted from free SiMe2(NMe2)2's C bonded to 3 H and Si; its own record has a doubt; its sort is unchecked against measurements. Its energy was slow to settle, as La₂O₃'s is without a hole too.", "r²SCAN": -1.41, "HSE06": -1.4, "PBEsol": -1.41}, {"member": "bare monoclinic HfO₂(-111)", "note": "1s of C in SiMe2(NMe2)2, bonded to 3 H and Si; counted from free SiMe2(NMe2)2's C bonded to 3 H and Si; its sort is unchecked against measurements", "r²SCAN": -0.01, "HSE06": 0.0, "PBEsol": -0.03}], "agreement": {"margin": 0.1, "all methods": {"on_each_member's_sign": {"agree": 5, "disagree": 0, "too_close_to_tell": 4}, "on_each_pair's_order": {"agree": 30, "disagree": 0, "too_close_to_tell": 6}}, "HSE06 against r²SCAN": {"on_each_member's_sign": {"agree": 6, "disagree": 0, "too_close_to_tell": 3}, "on_each_pair's_order": {"agree": 30, "disagree": 0, "too_close_to_tell": 6}, "mean_difference": 0.0178, "mean_absolute_difference_as_percent_of_the_mean_size": 4.2, "mean_absolute_difference_in_changes_between_members_as_percent_of_their_mean_size": 2.3}, "PBEsol against r²SCAN": {"on_each_member's_sign": {"agree": 5, "disagree": 0, "too_close_to_tell": 4}, "on_each_pair's_order": {"agree": 30, "disagree": 0, "too_close_to_tell": 6}, "mean_difference": -0.0322, "mean_absolute_difference_as_percent_of_the_mean_size": 7.6, "mean_absolute_difference_in_changes_between_members_as_percent_of_their_mean_size": 3.2}}}, {"quantity": "shift from the substrate's own line, of a surface atom that the species has changed, in eV", "methods_and_checks": ["Plane-wave PAW DFT in VASP 6.6.1, as the difference of total energies with and without a core hole, corrected on a surface for the hole's periodic images. Each functional takes the same structure, which r²SCAN+rVV10 in our DFT code relaxed, mostly from a learned potential's proposal. Each element's binding energies are tied to one measured line, so the functionals' agreement on their size shows little, and it's their changes between members that test them. The runs have a frozen core, and on our test molecules r²SCAN's 2p shifts of Al, Si, P and S were on average 6 to 7% larger than all-electron PySCF's, by up to 0.6 eV, and some metals' were off by as large a share or more. A small shift whose initial- and final-state parts nearly cancel can be off by a larger one. A member with unlike atoms of an element gives the sort that its note names. Unless the quantity names an element, that atom can be of another element from one member to the next, as the one that binds comes first. Outside metals each face has its own zero, its vacuum level, so a change of binding energy between faces includes that of their potentials, and spectra wouldn't show it as it stands. Members can differ in their site and coverage, and their own records have the known errors."], "members": [{"member": "bare MgO(100)", "note": "2p3/2 of surface Mg bonded to 5 O, and to N of the species; its sort is unchecked against measurements", "r²SCAN": 0.49, "HSE06": 0.55, "PBEsol": 0.48}, {"member": "bare α-Al₂O₃(0001)", "note": "2p3/2 of surface Al bonded to 3 O, and to N of the species; its sort is unchecked against measurements", "r²SCAN": -0.4, "HSE06": -0.34, "PBEsol": -0.29}, {"member": "bare anatase TiO₂(101)", "note": "2p3/2 of surface Ti bonded to 5 O, and to N of the species; its own record has a doubt; its sort is unchecked against measurements. Its energy was slow to settle, probably as electrons drifted into a level that the hole pulls down, so every functional's value may include some or all of that transfer.", "HSE06": -0.13, "PBEsol": -0.1}, {"member": "bare Cu₂O(111)", "note": "2p3/2 of surface Cu bonded to O, and to N of the species; its sort is unchecked against measurements", "r²SCAN": 0.34, "HSE06": 0.34, "PBEsol": 0.29}, {"member": "bare β-Ga₂O₃(010)", "note": "2p3/2 of surface Ga bonded to 3 O, and to N of the species; its sort is unchecked against measurements", "r²SCAN": 0.02, "HSE06": 0.0, "PBEsol": 0.04}, {"member": "bare monoclinic ZrO₂(-111)", "note": "3d5/2 of surface Zr bonded to 6 O, and to N of the species; the mean of 1 at -0.14 and 1 at 0.16 in r²SCAN; its sort is unchecked against measurements", "r²SCAN": 0.01, "HSE06": 0.02, "PBEsol": -0.01}, {"member": "bare bixbyite In₂O₃(111)", "note": "3d5/2 of surface In bonded to 5 O, and to N of the species; its sort is unchecked against measurements", "PBEsol": 0.1}, {"member": "bare hexagonal La₂O₃(0001)", "note": "1s of surface O bonded to 3 La, and to Si of the species; its own record has a doubt; its sort is unchecked against measurements. Its energy was slow to settle, as La₂O₃'s is without a hole too.", "r²SCAN": 1.32, "HSE06": 1.35, "PBEsol": 1.19}, {"member": "bare monoclinic HfO₂(-111)", "note": "4f7/2 of surface Hf bonded to 6 O, and to N of the species; the mean of 1 at -0.13 and 1 at 0.19 in r²SCAN; its sort is unchecked against measurements", "r²SCAN": 0.03, "HSE06": 0.05, "PBEsol": 0.02}]}]}